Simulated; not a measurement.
{"formula": "Dy3NiGaSe7", "space_group": "P6_3", "property": "Bader charges", "method": {"name": "r²SCAN, with Bader's analysis of the density", "program": "our DFT code", "known_error": "In our tests on ten compounds of lanthanides with 4f in the core, our DFT code's charge on the lanthanide was 0.03 to 0.08 e higher than VASP's, and no other element's differed by more."}, "notes": ["A Bader charge is not an oxidation state: in a salt it's usually smaller, and in an alloy it also counts how the atoms share the space.", "Our own script averages the atoms' charges, and gives any maximum of the density on a bond between two like atoms of a non-metal or metalloid to those atoms.", "The remaining notes are on the crystal's structure and ground state.", "Dy is calculated as trivalent, with its 4f electrons held in the core, so their moment and levels are left out. Its PAW file is pslibrary's, regenerated with an added f projector that was set by agreement with VASP.", "r²SCAN can choose the wrong magnetic order, or give one to a crystal that really has none."], "caution": "The crystal's structure or ground state is in some doubt; see the notes after the results.", "values": {"mean_charges_e": {"Dy": 1.91, "Ni": 0.68, "Ga": 1.09, "Se": -1.07}, "mean_basin_volumes_Å3": {"Dy": 16.6, "Ni": 11.6, "Ga": 13.2, "Se": 29.1}}, "structure": {"cell": {"a": 9.965, "c": 6.469}, "sites": [["Dy", "6c", 0.1597, 0.376, 0], ["Ni", "2a", 0, 0, 0.1676], ["Ga", "2b", "1/3", "2/3", 0.5761], ["Se", "2b", "1/3", "2/3", 0.2079], ["Se", "6c", 0.0841, 0.5631, 0.7327], ["Se", "6c", 0.1047, 0.235, 0.404]], "relaxed_in": "r²SCAN", "starting_structure": "a calculated one from the Materials Project"}, "ground_state": {"method": "r²SCAN", "program": "our DFT code", "energy_above_hull_meV_per_atom": 26, "magnetic_order_without_4f_moments": "antiferromagnetic"}, "notes_on_the_results": {"notes": ["The remaining notes are on the crystal's structure and ground state.", "Without a U, the gap in r²SCAN of a compound with moments on an open d shell can be several times too narrow."]}, "run_times": {"this_property": ["Our DFT code, r²SCAN single point with Bader charges (48 atoms, 40 k-points, spin-polarised): 8.3 min on 16 vCPUs (AMD EPYC)."]}}